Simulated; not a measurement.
{"material": "PbGeO₃/NaTaO₃ on PbGeO₃(001)", "family": "junctions of perovskite oxides", "design": {"substrate": "PbGeO3", "face": "001", "first": "PbGeO3", "second": "NaTaO3"}, "junction": "PbGeO₃/NaTaO₃ on PbGeO₃(001)", "structure": "perovskite", "substrate": "PbGeO₃", "face": "(001)", "method": {"program": "dft", "version": "0.2.0 for most permittivities and relaxations of superlattices", "settings": "PAW at 520 eV. Each layer is relaxed in r²SCAN as a strained bulk crystal. Its band edges are those of a dielectric-dependent hybrid, which is PBE0 with its share of exact exchange set once to the inverse of the layer's electronic permittivity in r²SCAN. r²SCAN adds the shifts from a finer k-mesh and from spin–orbit coupling. The potentials at the atoms of an r²SCAN superlattice line up the two layers, whose middles are held while the interfaces relax, and the barriers are the mean of its two interfaces'."}, "check_against_measurements": {"summary": "The barrier for holes was compared with five measured junctions (Schafranek et al., 2011; Treske et al., 2015; Baniecki et al., 2017; Kim et al., 2019; Hoffmann et al., 2026), which are too few for a verdict. Two of the five are photoemission values that their authors think 0.3 and 0.4 eV too small, and two more junctions were left out since laboratories disagree. Its mean error was 0.58 eV in a value, more than the measured values' mean size of 0.34 eV, and 0.43 eV in a change between two junctions, which beats predicting no change (0.73 eV) only through one of the five. Two barriers calculated as 1.1 eV were measured as 0.16 and 0.30 eV, and one calculated as −0.54 eV as 0.15 eV. HSE06, which hadn't been chosen beforehand, did better on the same five, with 0.37 eV in a value and 0.16 eV in a change. The barrier for electrons did worse than predicting no change, with a mean error of 1.2 eV on six junctions, whose values were derived from valence offsets and gaps, or from tunnelling fits that their authors call underestimates (Kim et al., 2017 and 2019; Cho et al., 2021). Alloys and the gaps are unchecked.", "properties": {"barrier for holes": {"bar": "missed, with too few cases, an error in a change of 0.43 eV, against a bar of 0.35 and 0.73 for predicting no change, and an error in a value of 0.58 eV, against a bar of 0.17", "least_change_taken_as_resolved": "0.75 eV"}}, "failed": {"barrier for electrons": "an error in a change of 0.83 eV, against a bar of 0.13 and 0.27 for predicting no change"}}, "warnings": "An alloy is one small ordered cell, the interfaces are undoped, and the atoms don't vibrate. Whether a layer could be grown, or would relax its strain, separate or take another structure, is untested. Each bulk layer keeps a centre of inversion, so a ferroelectric is calculated unpolarised. The superlattice's free planes can polarise. In five junctions with a titanate, barring their moves in the plane changed the r²SCAN line-up by up to 0.05 eV. Relaxed in the DFT code's r²SCAN, eleven alloys' lattice constants lay from 0.1% below to 0.8% above the interpolated ones, so an alloy's strains can be out by that much. Two B cations in equal amounts are in rock-salt order, whose gap may be far from a random alloy's. The layers share an AO plane at one interface and a BO₂ plane at the other, and the barriers are the mean of the two. Those planes leave no charge even where the cations' valences differ, so any electron gas is left out.", "definitions": "The barrier for electrons is the second layer's conduction edge less the first's, and that for holes is the first's valence edge less the second's. Of the four methods, the last is the result, and the only one that the check against measurements speaks of. The substrate only sets the lattice in the plane. Strain is positive under tension, against a lattice that in an alloy is interpolated linearly between calculated ones.", "barriers_from_the_first_layer_into_the_second_eV": {"r²SCAN": {"electrons": 2.225, "holes": 0.828}, "HSE06": {"electrons": 2.311, "holes": 1.018}, "dielectric-dependent hybrid": {"electrons": 2.527, "holes": 1.218}, "that hybrid with spin–orbit coupling": {"electrons": 2.436, "holes": 1.224}}, "calculated_alignment": "straddling (type I)", "layers": [{"material": "PbGeO₃", "is_an_ordered_model_of_an_alloy": false, "strains_along_the_cell_vectors_in_the_plane_percent": [0.0, 0.0], "principal_strains_in_the_plane_percent": [-0.0, -0.0], "strain_along_the_growth_percent": -0.01, "mean_bonds_A": {"Ge–O": 1.92}, "mean_B_O_B_angles_degrees": {"in the plane": 179.7, "across the plane": 179.7}, "electronic_permittivity_r2scan": 6.1, "share_of_exact_exchange": 0.164, "orbitals_of_the_edges_r2scan": {"valence": {"O 2p": 0.606, "Ge 4p": 0.013, "Pb 6s": 0.376}, "conduction": {"O 2s": 0.262, "Ge 4s": 0.735}}, "gap_eV": {"r²SCAN": 0.155, "HSE06": 0.862, "dielectric-dependent hybrid": 0.851, "that hybrid with spin–orbit coupling": 0.824}, "structure_before_relaxing_A": {"symbols": ["O", "O", "O", "O", "O", "O", "O", "O", "O", "O", "O", "O", "Ge", "Ge", "Ge", "Ge", "Pb", "Pb", "Pb", "Pb"], "cell": [[5.431, 0.0, 0.0], [0.0, 5.431, 0.0], [0.0, 0.0, 7.681]], "positions": [[1.221975, 1.493525, -0.192015], [3.937475, 1.221975, 0.192015], [1.493525, 4.209025, -0.192015], [4.209025, 3.937475, 0.192015], [0.271564, 0.0, 1.92025], [2.443936, 2.7155, 1.92025], [1.221975, 1.493525, 4.032515], [3.937475, 1.221975, 3.648485], [1.493525, 4.209025, 4.032515], [4.209025, 3.937475, 3.648485], [-0.271564, 0.0, 5.76075], [2.987064, 2.7155, 5.76075], [0.0, 0.0, 0.0], [2.7155, 2.7155, 0.0], [0.0, 0.0, 3.8405], [2.7155, 2.7155, 3.8405], [2.7155, 0.0, 1.92025], [0.0, 2.7155, 1.92025], [2.7155, 0.0, 5.76075], [0.0, 2.7155, 5.76075]]}, "structure_after_relaxing_A": {"symbols": ["O", "O", "O", "O", "O", "O", "O", "O", "O", "O", "O", "O", "Ge", "Ge", "Ge", "Ge", "Pb", "Pb", "Pb", "Pb"], "cell": [[5.431, 0.0, 0.0], [0.0, 5.431, 0.0], [0.0, 0.0, 7.680374]], "positions": [[1.356601, 1.358948, 7.676482], [4.072101, 1.356552, 0.003892], [1.358899, 4.074448, 7.676482], [4.074399, 4.072052, 0.003892], [0.005403, 0.000157, 1.920093], [2.710097, 2.715657, 1.920093], [1.356601, 1.358948, 3.844079], [4.072101, 1.356552, 3.836295], [1.358899, 4.074448, 3.844079], [4.074399, 4.072052, 3.836295], [5.425597, -0.000157, 5.76028], [2.720903, 2.715343, 5.76028], [-0.0, 0.0, 0.0], [2.7155, 2.7155, 0.0], [-0.0, 0.0, 3.840187], [2.7155, 2.7155, 3.840187], [2.71543, 0.000475, 1.920093], [7e-05, 2.715975, 1.920093], [2.71557, -0.000475, 5.76028], [-7e-05, 2.715025, 5.76028]]}}, {"material": "NaTaO₃", "is_an_ordered_model_of_an_alloy": false, "strains_along_the_cell_vectors_in_the_plane_percent": [-1.07, -1.07], "principal_strains_in_the_plane_percent": [-1.07, -1.07], "strain_along_the_growth_percent": 0.6, "mean_bonds_A": {"Ta–O": 1.976}, "mean_B_O_B_angles_degrees": {"in the plane": 153.8, "across the plane": 159.3}, "electronic_permittivity_r2scan": 4.75, "share_of_exact_exchange": 0.211, "orbitals_of_the_edges_r2scan": {"valence": {"O 2p": 0.992}, "conduction": {"O 2p": 0.016, "Ta 5d": 0.984}}, "gap_eV": {"r²SCAN": 3.208, "HSE06": 4.191, "dielectric-dependent hybrid": 4.596, "that hybrid with spin–orbit coupling": 4.484}, "structure_before_relaxing_A": {"symbols": ["O", "O", "O", "O", "O", "O", "O", "O", "O", "O", "O", "O", "Ta", "Ta", "Ta", "Ta", "Na", "Na", "Na", "Na"], "cell": [[5.431, 0.0, 0.0], [0.0, 5.431, 0.0], [0.0, 0.0, 7.815504]], "positions": [[1.221975, 1.493525, -0.195363], [3.937475, 1.221975, 0.195363], [1.493525, 4.209025, -0.195363], [4.209025, 3.937475, 0.195363], [0.271584, 0.0, 1.953876], [2.443916, 2.7155, 1.953876], [1.221975, 1.493525, 4.103115], [3.937475, 1.221975, 3.712389], [1.493525, 4.209025, 4.103115], [4.209025, 3.937475, 3.712389], [-0.271584, 0.0, 5.861628], [2.987084, 2.7155, 5.861628], [0.0, 0.0, 0.0], [2.7155, 2.7155, 0.0], [0.0, 0.0, 3.907752], [2.7155, 2.7155, 3.907752], [2.7155, 0.0, 1.953876], [0.0, 2.7155, 1.953876], [2.7155, 0.0, 5.861628], [0.0, 2.7155, 5.861628]]}, "structure_after_relaxing_A": {"symbols": ["O", "O", "O", "O", "O", "O", "O", "O", "O", "O", "O", "O", "Ta", "Ta", "Ta", "Ta", "Na", "Na", "Na", "Na"], "cell": [[5.431, 0.0, 0.0], [0.0, 5.431, 0.0], [0.0, 0.0, 7.811609]], "positions": [[1.098087, 1.615378, 7.555879], [3.813587, 1.100122, 0.25573], [1.617413, 4.330878, 7.555879], [4.332913, 3.815622, 0.25573], [0.34742, 0.082195, 1.952902], [2.36808, 2.797695, 1.952902], [1.098087, 1.615378, 4.161535], [3.813587, 1.100122, 3.650075], [1.617413, 4.330878, 4.161535], [4.332913, 3.815622, 3.650075], [5.08358, -0.082195, 5.858707], [3.06292, 2.633305, 5.858707], [0.0, -0.0, -0.0], [2.7155, 2.7155, -0.0], [0.0, -0.0, 3.905805], [2.7155, 2.7155, 3.905805], [2.718691, -0.137715, 1.952902], [-0.003191, 2.577785, 1.952902], [2.712309, 0.137715, 5.858707], [0.003191, 2.853215, 5.858707]]}}], "superlattice": {"thicknesses_A": {"NaTaO₃": 21.5, "PbGeO₃": 25.0}, "atoms_held": [1, 3, 6, 8, 11, 14, 17, 20, 23, 26, 29, 31, 34, 36, 39, 42, 45, 48, 51, 53, 56, 59, 63, 66, 70, 73, 76, 79, 82, 85, 89, 92, 95, 98, 102, 105, 108, 111, 115, 118], "structure_before_relaxing_A": {"symbols": ["O", "O", "O", "O", "O", "O", "O", "O", "O", "O", "O", "O", "O", "O", "O", "O", "O", "O", "O", "O", "O", "O", "O", "O", "O", "O", "O", "O", "O", "O", "O", "O", "O", "Ta", "Ta", "Ta", "Ta", "Ta", "Ta", "Ta", "Ta", "Ta", "Ta", "Ta", "Na", "Na", "Na", "Na", "Na", "Na", "Na", "Na", "Na", "Na", "Na", "O", "O", "O", "O", "O", "O", "O", "O", "O", "O", "O", "O", "O", "O", "O", "O", "O", "O", "O", "O", "O", "O", "O", "O", "O", "O", "O", "O", "O", "O", "O", "O", "O", "O", "O", "O", "O", "O", "O", "Ge", "Ge", "Ge", "Ge", "Ge", "Ge", "Ge", "Ge", "Ge", "Ge", "Ge", "Ge", "Ge", "Pb", "Pb", "Pb", "Pb", "Pb", "Pb", "Pb", "Pb", "Pb", "Pb", "Pb", "Pb", "Pb"], "cell": [[5.431, 0.0, 0.0], [0.0, 5.431, 0.0], [0.0, 0.0, 46.44314]], "positions": [[1.098087, 1.615378, 46.18741], [1.098087, 1.615378, 7.555879], [1.098087, 1.615378, 15.367488], [3.813587, 1.100122, 8.067339], [3.813587, 1.100122, 15.878948], [1.617413, 4.330878, 46.18741], [1.617413, 4.330878, 7.555879], [1.617413, 4.330878, 15.367488], [4.332913, 3.815622, 8.067339], [4.332913, 3.815622, 15.878948], [0.34742, 0.082195, 1.952902], [0.34742, 0.082195, 9.764511], [0.34742, 0.082195, 17.57612], [2.36808, 2.797695, 1.952902], [2.36808, 2.797695, 9.764511], [2.36808, 2.797695, 17.57612], [1.098087, 1.615378, 4.161535], [1.098087, 1.615378, 11.973144], [1.098087, 1.615378, 19.784753], [3.813587, 1.100122, 3.650075], [3.813587, 1.100122, 11.461684], [3.813587, 1.100122, 19.273293], [1.617413, 4.330878, 4.161535], [1.617413, 4.330878, 11.973144], [1.617413, 4.330878, 19.784753], [4.332913, 3.815622, 3.650075], [4.332913, 3.815622, 11.461684], [4.332913, 3.815622, 19.273293], [5.08358, 5.348805, 5.858707], [5.08358, 5.348805, 13.670316], [3.06292, 2.633305, 5.858707], [3.06292, 2.633305, 13.670316], [3.06292, 2.633305, 21.481925], [0.0, 0.0, -0.0], [0.0, 0.0, 7.811609], [0.0, 0.0, 15.623218], [2.7155, 2.7155, 7.811609], [2.7155, 2.7155, 15.623218], [0.0, 0.0, 3.905805], [0.0, 0.0, 11.717414], [0.0, 0.0, 19.529023], [2.7155, 2.7155, 3.905805], [2.7155, 2.7155, 11.717414], [2.7155, 2.7155, 19.529023], [2.718691, 5.293285, 1.952902], [2.718691, 5.293285, 9.764511], [2.718691, 5.293285, 17.57612], [5.427809, 2.577785, 1.952902], [5.427809, 2.577785, 9.764511], [5.427809, 2.577785, 17.57612], [2.712309, 0.137715, 5.858707], [2.712309, 0.137715, 13.670316], [0.003191, 2.853215, 5.858707], [0.003191, 2.853215, 13.670316], [0.003191, 2.853215, 21.481925], [1.356601, 1.358948, 23.398126], [1.356601, 1.358948, 31.0785], [1.356601, 1.358948, 38.758874], [4.072101, 1.356552, 23.40591], [4.072101, 1.356552, 31.086284], [4.072101, 1.356552, 38.766658], [4.072101, 1.356552, 0.003892], [1.358899, 4.074448, 23.398126], [1.358899, 4.074448, 31.0785], [1.358899, 4.074448, 38.758874], [4.074399, 4.072052, 23.40591], [4.074399, 4.072052, 31.086284], [4.074399, 4.072052, 38.766658], [4.074399, 4.072052, 0.003892], [0.005403, 0.000157, 25.322111], [0.005403, 0.000157, 33.002485], [0.005403, 0.000157, 40.682859], [2.710097, 2.715657, 25.322111], [2.710097, 2.715657, 33.002485], [2.710097, 2.715657, 40.682859], [1.356601, 1.358948, 27.246097], [1.356601, 1.358948, 34.926471], [1.356601, 1.358948, 42.606845], [4.072101, 1.356552, 27.238313], [4.072101, 1.356552, 34.918687], [4.072101, 1.356552, 42.599061], [1.358899, 4.074448, 27.246097], [1.358899, 4.074448, 34.926471], [1.358899, 4.074448, 42.606845], [4.074399, 4.072052, 27.238313], [4.074399, 4.072052, 34.918687], [4.074399, 4.072052, 42.599061], [5.425597, 5.430843, 21.481924], [5.425597, 5.430843, 29.162298], [5.425597, 5.430843, 36.842672], [5.425597, 5.430843, 44.523046], [2.720903, 2.715343, 29.162298], [2.720903, 2.715343, 36.842672], [2.720903, 2.715343, 44.523046], [0.0, 0.0, 23.402018], [0.0, 0.0, 31.082392], [0.0, 0.0, 38.762766], [2.7155, 2.7155, 23.402018], [2.7155, 2.7155, 31.082392], [2.7155, 2.7155, 38.762766], [2.7155, 2.7155, 0.0], [0.0, 0.0, 27.242205], [0.0, 0.0, 34.922579], [0.0, 0.0, 42.602953], [2.7155, 2.7155, 27.242205], [2.7155, 2.7155, 34.922579], [2.7155, 2.7155, 42.602953], [2.71543, 0.000475, 25.322111], [2.71543, 0.000475, 33.002485], [2.71543, 0.000475, 40.682859], [7e-05, 2.715975, 25.322111], [7e-05, 2.715975, 33.002485], [7e-05, 2.715975, 40.682859], [2.71557, 5.430525, 21.481924], [2.71557, 5.430525, 29.162298], [2.71557, 5.430525, 36.842672], [2.71557, 5.430525, 44.523046], [5.43093, 2.715025, 29.162298], [5.43093, 2.715025, 36.842672], [5.43093, 2.715025, 44.523046]]}, "structure_after_relaxing_A": {"symbols": ["O", "O", "O", "O", "O", "O", "O", "O", "O", "O", "O", "O", "O", "O", "O", "O", "O", "O", "O", "O", "O", "O", "O", "O", "O", "O", "O", "O", "O", "O", "O", "O", "O", "Ta", "Ta", "Ta", "Ta", "Ta", "Ta", "Ta", "Ta", "Ta", "Ta", "Ta", "Na", "Na", "Na", "Na", "Na", "Na", "Na", "Na", "Na", "Na", "Na", "O", "O", "O", "O", "O", "O", "O", "O", "O", "O", "O", "O", "O", "O", "O", "O", "O", "O", "O", "O", "O", "O", "O", "O", "O", "O", "O", "O", "O", "O", "O", "O", "O", "O", "O", "O", "O", "O", "O", "Ge", "Ge", "Ge", "Ge", "Ge", "Ge", "Ge", "Ge", "Ge", "Ge", "Ge", "Ge", "Ge", "Pb", "Pb", "Pb", "Pb", "Pb", "Pb", "Pb", "Pb", "Pb", "Pb", "Pb", "Pb", "Pb"], "cell": [[5.431, 0.0, 0.0], [0.0, 5.431, 0.0], [0.0, 0.0, 46.44314]], "positions": [[1.364281, 1.421818, 46.352368], [1.098087, 1.615378, 7.555879], [1.089451, 1.61419, 15.378375], [3.813587, 1.100122, 8.067339], [3.783739, 1.070778, 15.837539], [1.401995, 4.07479, 46.358153], [1.617413, 4.330878, 7.555879], [1.613157, 4.326669, 15.401063], [4.332913, 3.815622, 8.067339], [4.344292, 3.795108, 15.869535], [0.245824, 0.037008, 1.979696], [0.34742, 0.082195, 9.764511], [0.266441, 0.10667, 17.58006], [2.470077, 2.751864, 1.944239], [2.36808, 2.797695, 9.764511], [2.429021, 2.747216, 17.578967], [1.089776, 1.5946, 4.139289], [1.098087, 1.615378, 11.973144], [1.042759, 1.677577, 19.722466], [3.777152, 1.042674, 3.705261], [3.813587, 1.100122, 11.461684], [3.800276, 1.110033, 19.348753], [1.609571, 4.313862, 4.136798], [1.617413, 4.330878, 11.973144], [1.639578, 4.375235, 19.583069], [4.367886, 3.76557, 3.703248], [4.332913, 3.815622, 11.461684], [4.318738, 3.836161, 19.377011], [5.074046, 5.336644, 5.876229], [5.08358, 5.348805, 13.670316], [3.041602, 2.629531, 5.858669], [3.06292, 2.633305, 13.670316], [2.852173, 2.7426, 21.52369], [-0.003364, 0.008179, 0.093216], [0.0, 0.0, 7.811609], [-0.01312, 0.014689, 15.617296], [2.7155, 2.7155, 7.811609], [2.724889, 2.721851, 15.618877], [-0.023261, 0.015839, 3.960118], [0.0, 0.0, 11.717414], [0.003336, -0.00888, 19.533815], [2.730585, 2.731594, 3.877261], [2.7155, 2.7155, 11.717414], [2.683216, 2.696895, 19.537751], [2.684096, 5.38684, 1.891804], [2.718691, 5.293285, 9.764511], [2.695311, 5.31962, 17.569781], [5.451177, 2.68333, 1.888619], [5.427809, 2.577785, 9.764511], [5.440124, 2.612069, 17.603577], [2.700002, 0.144839, 5.848638], [2.712309, 0.137715, 13.670316], [0.003381, 2.848879, 5.850841], [0.003191, 2.853215, 13.670316], [-0.01844, 2.72287, 21.709194], [1.36507, 1.357451, 23.344261], [1.356601, 1.358948, 31.0785], [1.356767, 1.361925, 38.73905], [4.083565, 1.363221, 23.446645], [4.072101, 1.356552, 31.086284], [4.074375, 1.361784, 38.771036], [4.014198, 1.386444, 0.143096], [1.358593, 4.068098, 23.360944], [1.358899, 4.074448, 31.0785], [1.358035, 4.077487, 38.739889], [4.057919, 4.095456, 23.475365], [4.074399, 4.072052, 31.086284], [4.073021, 4.078226, 38.771833], [4.051316, 4.034977, 0.145903], [0.047075, 0.010822, 25.335421], [0.005403, 0.000157, 33.002485], [0.037647, 0.009722, 40.661112], [2.675102, 2.707754, 25.335731], [2.710097, 2.715657, 33.002485], [2.678439, 2.723092, 40.667881], [1.359369, 1.359674, 27.277221], [1.356601, 1.358948, 34.926471], [1.358728, 1.366287, 42.629355], [4.075378, 1.357201, 27.235177], [4.072101, 1.356552, 34.918687], [4.079477, 1.369422, 42.538506], [1.362294, 4.075358, 27.268842], [1.358899, 4.074448, 34.926471], [1.358434, 4.085623, 42.627059], [4.076006, 4.074369, 27.227518], [4.074399, 4.072052, 34.918687], [4.073475, 4.086993, 42.535976], [5.348374, 5.383079, 21.524475], [5.416798, 5.428726, 29.167723], [5.425597, 5.430843, 36.842672], [5.359277, 5.444113, 44.455105], [2.732846, 2.718495, 29.167557], [2.720903, 2.715343, 36.842672], [2.810125, 2.733891, 44.48765], [-0.002997, -0.000542, 23.414112], [0.0, 0.0, 31.082392], [0.004553, 0.002509, 38.749797], [2.728623, 2.717163, 23.413513], [2.7155, 2.7155, 31.082392], [2.713104, 2.717748, 38.756739], [2.694258, 2.723275, 0.101328], [0.007901, 0.001026, 27.249366], [0.0, 0.0, 34.922579], [-0.009338, 0.006844, 42.566409], [2.714595, 2.714614, 27.249104], [2.7155, 2.7155, 34.922579], [2.726798, 2.722952, 42.598717], [2.725523, -0.001452, 25.361281], [2.71543, 0.000475, 33.002485], [2.71858, 0.000911, 40.657822], [0.005805, 2.713753, 25.307557], [7e-05, 2.715975, 33.002485], [0.00267, 2.71653, 40.657003], [2.712343, 5.428434, 21.708614], [2.718449, 5.430592, 29.168529], [2.71557, 5.430525, 36.842672], [2.697431, 5.434191, 44.460257], [5.431369, 2.715854, 29.16036], [5.43093, 2.715025, 36.842672], [5.430269, 2.718364, 44.457665]]}}, "run_times": ["r²SCAN relaxation of a strained layer in the DFT code, 4 runs (20 atoms): 36 to 44 s each on 16 vCPUs (AMD EPYC, Intel Xeon).", "r²SCAN bands and permittivity of a strained layer in the DFT code, 2 runs (20 atoms): 84 to 131 s each on 16 vCPUs (AMD EPYC, Intel Xeon).", "r²SCAN, HSE06, dielectric-dependent hybrid and spin–orbit levels of a strained layer in the DFT code, 2 runs (20 atoms): 130 to 175 s each on 16 vCPUs (Intel Xeon).", "r²SCAN relaxation of the superlattice (120 atoms): 248 s on 16 vCPUs (Intel Xeon)."]}